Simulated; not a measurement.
{"formula": "Mg2AgAu", "space_group": "Fm-3m", "property": "Mössbauer parameters", "of": {"nucleus": "197Au"}, "method": {"name": "r²SCAN", "program": "dft", "known_error": "In our tests on ten salts, and no alloy, its splittings missed the measured ones by 0.4 mm/s on average, and by as much where they were small."}, "notes": ["The parameters are for atoms at rest. They are calculated with harder PAW data than usual. Velocities are for the γ ray of 77.3 keV.", "The line was fitted to shifts from −1.47 to +2.45 mm/s, so one outside that range may be further off.", "The values leave out spin–orbit coupling."], "values": {"sites": {"Au": {"isomer_shift_mm_per_s": null, "quadrupole_splitting_mm_per_s": 0}}}, "structure": {"cell": {"a": 6.56}, "sites": [["Mg", "8c", 0.25, 0.25, 0.25], ["Ag", "4a", 0, 0, 0], ["Au", "4b", 0.5, 0.5, 0.5]], "relaxed_in": "r²SCAN", "starting_structure": "a calculated one from the Open Quantum Materials Database"}, "ground_state": {"method": "r²SCAN", "program": "dft", "energy_above_hull_meV_per_atom": 0, "magnetic_order": "none"}, "notes_on_the_results": {"notes": ["At Au the isomer shift comes out as +4.50 mm/s.", "By Löwdin's projections, Au's d orbitals hold 9.82 electrons. These counts move charge from anions to cations, so they compare only between sites with like neighbours, and to about 0.03 electron.", "The isomer shift is against a source in Pt, from the density at the nucleus by a straight line that is fitted to the measured shifts of 12 sites. It misses those by nearly a fifth of their range, so the shift isn't given as a value.", "The remaining notes are on the crystal's structure and ground state.", "The crystal's relaxation began in space group I4/mmm with 4 atoms in the primitive cell, and ended within 0.03 Å of the higher symmetry of space group Fm-3m."]}, "run_times": {"this_property": ["r²SCAN single point with electric field gradients (4 atoms, 24×24×24 k-mesh, 800 eV cutoff): 41 s on 16 vCPUs (Intel Xeon).", "r²SCAN single point with electric field gradients (4 atoms, 18×18×18 k-mesh, 800 eV cutoff): 56 s on 4 vCPUs (Intel Xeon).", "r²SCAN single point (4 atoms, 14×14×14 k-mesh): 39 s on 4 vCPUs (Intel Xeon).", "Together these used 17 vCPU-minutes."]}}